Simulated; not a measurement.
{"formula": "Ba2BiFeS5", "space_group": "Pnma", "property": "Bader charges", "method": {"name": "r²SCAN+rVV10, with Bader's analysis of the density", "program": "our DFT code", "known_error": "In our tests on over 100 crystals, our DFT code's and VASP's mean charges of an element differed by 0.01 e in the median, and by about 0.3 e at most, in perchlorates, where our DFT code's match a calculation with all the electrons."}, "notes": ["Sites are numbered by element in the order of the structure's list, and are given only where an element's atoms differ by 0.05 e or more.", "A Bader charge is not an oxidation state: in a salt it's usually smaller, and in an alloy it also counts how the atoms share the space.", "Our own script averages the atoms' charges, and gives any maximum of the density on a bond between two like atoms of a non-metal or metalloid to those atoms.", "The values leave out spin–orbit coupling.", "The remaining notes are on the crystal's structure and ground state.", "Without a U, the gap in r²SCAN+rVV10 of a compound with moments on an open d shell can be several times too narrow.", "r²SCAN+rVV10 can choose the wrong magnetic order, or give one to a crystal that really has none."], "values": {"mean_charges_e": {"Ba": 1.51, "Bi": 1.35, "Fe": 1.14, "S": -1.1}, "charges_of_unlike_sites_e": {"S1": -1.12, "S2": -1.19, "S3": -1.13, "S4": -1.03}, "mean_basin_volumes_Å3": {"Ba": 26.4, "Bi": 23.3, "Fe": 11.3, "S": 30.0}}, "structure": {"cell": {"a": 12.099, "b": 8.896, "c": 8.831}, "sites": [["Ba", "8d", 0.1773, 0.0098, 0.1138], ["Bi", "4c", 0.4855, 0.25, 0.9625], ["Fe", "4c", 0.4048, 0.25, 0.3265], ["S", "4c", 0.0043, 0.25, 0.9651], ["S", "4c", 0.2243, 0.25, 0.3819], ["S", "4c", 0.2857, 0.25, 0.8695], ["S", "8d", 0.0549, 0.5466, 0.6809]], "relaxed_in": "r²SCAN+rVV10", "starting_structure": "a measured one from the Crystallography Open Database"}, "ground_state": {"method": "r²SCAN+rVV10", "program": "our DFT code", "energy_above_hull_meV_per_atom": 0, "magnetic_order": "antiferromagnetic"}, "run_times": {"this_property": ["Our DFT code, r²SCAN+rVV10 single point with Bader charges (72 atoms, 24 k-points, spin-polarised): 5.5 min on 16 vCPUs (AMD EPYC)."]}}